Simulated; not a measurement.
{"formula": "SrMg3SiN4", "space_group": "I4_1/a", "property": "point defect", "of": {"defect": "C on N's site", "site": ["N", "16f", 0.0531, 0.0767, 0.2001]}, "method": {"name": "r²SCAN supercell at one k-point, searched from several starting structures in PBEsol, corrected for its size, and set against HSE06's band edges", "program": "VASP 6.6.1, with our DFT code for the band edges and the permittivity, and pydefect 0.10.1 for the correction", "known_error": "Twenty-four acceptors' levels were 0.26 eV from measured ones on average, and mostly too deep; formation energies were 0.5 eV off for Schottky and Frenkel pairs, nearly all in halides, and a like calculation of neutral oxygen vacancies was 0.8 eV off."}, "notes": ["Each charge's spin was chosen at a k-point that splits degenerate levels, and in PBEsol unless another came close there, so a higher one may be the true one. Only the nearest neighbours are listed, so longer bonds may be left out. HSE06 often makes so wide a gap too narrow, by a few tenths of an eV or, in the widest, by over 2 eV, so levels may lie further from one edge or both than is given, and one just inside the true gap may be missed. The edges' error also passes into the formation energies of charged states, and of those with a shallow or localised carrier.", "The remaining notes are on the crystal's structure and ground state.", "The gap in r²SCAN is typically 20 to 30% too narrow, by our tests."], "values": {"host_band_gap_eV": 3.76, "stable_charges": [1, 0, -1], "transition_levels": [{"charges": "+1/0", "above_valence_band_eV": 0.98, "below_conduction_band_eV": 2.79}, {"charges": "0/-1", "above_valence_band_eV": 1.61, "below_conduction_band_eV": 2.15}], "formation_energy_with_fermi_level_at_valence_band_top_eV": {"+1": 0.79, "0": 1.77, "-1": 3.37}, "formation_energy_with_fermi_level_in_mid_gap_eV": 1.49, "growth_for_these_energies": {"favours_the_defect": "most", "chemical_potentials_from_elements_at_0_K_eV": {"C": 0.0, "N": -2.3}, "in_equilibrium_with": ["solid Mg₃N₂ from the Materials Project", "solid MgSiN₂ from the Materials Project", "solid SrC₆ from the Materials Project", "solid SrMgSi (structure by analogy)"]}, "unpaired_electrons": {"+1": 2, "0": 1, "-1": 0}, "capture_of_a_carrier": {"charge_before": 0, "captures": "electron", "zero_phonon_line_eV": 2.15, "relaxation_energy_eV": 0.8, "mean_phonon_energy_meV": 64, "huang_rhys_factor": 12.6, "classical_barrier_to_nonradiative_capture_eV": 0.57, "emission_peak_if_radiative_eV": 1.35, "emission_width_at_300_K_eV": 0.58}}, "structure": {"origin_choice": 2, "cell": {"a": 11.519, "c": 13.543}, "sites": [["Sr", "16f", 0.2393, 0.0113, 0.3248], ["Mg", "16f", 0.0032, 0.3898, 0.8204], ["Mg", "16f", 0.0213, 0.4104, 0.5604], ["Mg", "16f", 0.0264, 0.4044, 0.0621], ["Si", "16f", 0.0358, 0.427, 0.3064], ["N", "16f", 0.0436, 0.096, 0.4171], ["N", "16f", 0.0531, 0.0767, 0.2001], ["N", "16f", 0.0804, 0.0749, 0.6856], ["N", "16f", 0.0934, 0.086, 0.9485]], "relaxed_in": "r²SCAN", "starting_structure": "a measured one from the Crystallography Open Database"}, "ground_state": {"method": "r²SCAN", "program": "our DFT code", "energy_above_hull_meV_per_atom": 0, "magnetic_order": "none"}, "notes_on_the_results": {"notes": ["Charges from +1 to −1 were calculated, in a supercell of 72 atoms whose images lie 10.6 Å apart. There, at one mean-value k-point, away from Γ, VASP relaxed twelve defect structures with PBEsol, and then, with r²SCAN, the best at each charge that the defect held. A relaxation stops, often at its first step in the second functional, once it is predicted to gain under 4 meV more in the first or 8 meV in the second, and that gain is counted. One that runs out of steps may have up to 50 meV left. The size correction (after Kumagai and Oba) uses a static permittivity of 16.7 to 17.1 by axis. Of three sites it is on the one that is lowest at a charge of −1, by 0.18 and 0.19 eV in PBEsol. Its other charges were started only there, and on another site its levels may differ. Of the four sites that N has, only three were calculated.", "Aligned by the mean electrostatic potential, HSE06's valence-band top lies 0.59 eV below r²SCAN's, and its conduction-band bottom level with r²SCAN's, whose gap is 3.17 eV with the supercell's settings. Unless it is said below, a deep level stays put while those edges move, so its depth changes by that edge's shift.", "At a charge of −1, it has 1 Si at 1.82 Å and 3 Mg at 2.09 to 2.22 Å, where N had 1 Si at 1.77 Å and 3 Mg at 2.06 to 2.25 Å. At a charge of 0, with one unpaired electron and 59% of the atoms' spin on one C, it has 1 Si at 1.84 Å and 3 Mg at 2.14 to 2.36 Å, where N had 1 Si at 1.77 Å and 3 Mg at 2.06 to 2.25 Å. At a charge of +1, with two unpaired electrons and 56% of the atoms' spin on one C, it has 1 Si at 1.86 Å and 3 Mg at 2.19 to 2.47 Å, where N had 1 Si at 1.77 Å and 3 Mg at 2.06 to 2.25 Å.", "At a charge of 0 the defect can capture an electron from the conduction-band bottom, which frees 2.15 eV. The atoms then move, by 1.7 amu^½ Å in mass-weighted distance, and give 0.80 eV to phonons, so the emission peaks at 1.35 eV. Of that relaxation, 0.32 eV is the correction for the cell's size, mostly for the ions' polarisation beyond it. The motion and its forces are only those within the cell. By the forces that set off that motion, the phonons' mean energy is 64 meV, and so the Huang–Rhys factor is 13. That makes the band 0.53 eV wide at half its height in the cold, and 0.58 eV at 300 K. The two states' parabolas cross 0.57 eV up, which is the classical barrier to capture without light. Any error in HSE06's gap passes into these energies. Stiff modes rule the phonons' mean energy, so the Huang–Rhys factor is a lower bound. In our tests in GaN, this method's emission peaks were 0.15 to 0.9 eV too low.", "N₂ is taken as no richer than at 1000 K and 1 bar, and all else is at 0 K. With the Fermi level less than 0.39 eV below the conduction-band bottom its energy is below zero, so it would form until it had pushed the Fermi level back."]}, "run_times": {"this_property": ["Our DFT code, r²SCAN single point (72 atoms, 16 k-points): 28 s on 4 vCPUs (Intel Xeon 6975P-C).", "Our DFT code, HSE06 single point with band energies (72 atoms, 2×2×2 k-mesh, bands at 2 k-points): 3.5 min on 32 vCPUs (AMD EPYC).", "Our DFT code, r²SCAN single point with band energies (72 atoms, 3×3×3 k-mesh, bands at 4 k-points): 13 s on 16 vCPUs (AMD EPYC).", "Our DFT code, r²SCAN DFPT Γ-point phonons, permittivity and Born charges with their ground state (72 atoms, 16 k-points, further k-points of its own for the field's response): 5.7 min on 16 vCPUs (AMD EPYC).", "pydefect, finite-size charge corrections, 13 runs: 2 to 3 s each on 4 vCPUs (AMD EPYC), summing to 31 s.", "Its runs, timed or not, include those on the perfect crystal, and any on an element, but not those behind its hull of competing phases."]}}